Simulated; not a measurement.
{"formula": "TiPd4Al3", "space_group": "R-3m", "property": "Bader charges", "method": {"name": "r²SCAN, with Bader's analysis of the density", "program": "our DFT code", "known_error": "In our tests on over 100 crystals, our DFT code's and VASP's mean charges of an element differed by 0.01 e in the median, and by about 0.3 e at most, in perchlorates, where our DFT code's match a calculation with all the electrons."}, "notes": ["Sites are numbered by element in the order of the structure's list, and are given only where an element's atoms differ by 0.05 e or more.", "A Bader charge is not an oxidation state: in a salt it's usually smaller, and in an alloy it also counts how the atoms share the space.", "Our own script averages the atoms' charges, and gives any maximum of the density on a bond between two like atoms of a non-metal or metalloid to those atoms.", "Electrons between the atoms, as in an electride, count as an atom's unless the density has a maximum there."], "values": {"mean_charges_e": {"Ti": 1.52, "Pd": -1.65, "Al": 1.69}, "charges_of_unlike_sites_e": {"Pd1": -1.73, "Pd2": -1.56, "Al1": 1.78, "Al2": 1.65}, "mean_basin_volumes_Å3": {"Ti": 9.5, "Pd": 21.4, "Al": 7.3}}, "structure": {"cell": {"a": 4.361, "c": 21.278}, "sites": [["Ti", "3a", 0, 0, 0], ["Pd", "6c", 0, 0, 0.1259], ["Pd", "6c", 0, 0, 0.3741], ["Al", "3b", 0, 0, 0.5], ["Al", "6c", 0, 0, 0.2494]], "relaxed_in": "r²SCAN", "starting_structure": "a calculated one from the Alexandria database"}, "ground_state": {"method": "r²SCAN", "program": "our DFT code", "energy_above_hull_meV_per_atom": 35, "magnetic_order": "none"}, "run_times": {"this_property": ["Our DFT code, r²SCAN single point with Bader charges (8 atoms, 864 k-points): 29 s on 4 vCPUs (AMD EPYC)."]}}